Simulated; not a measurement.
{"series": "Responses to fields and strains: Wurtzites with 2 La on cation sites, in a cell of 48 formula units, stress-free", "what_changes": "the host", "about": "These values are gathered from the members' own records, and the series may have further members that aren't given here. A pair of members is compared in the methods that have both. The methods disagree on it if two put it in opposite orders, each by more than any stated margin, and it's otherwise too close to tell if one is within that margin. Signs are counted likewise. A percentage is null where the mean size is within the margin. Agreement between methods doesn't show that they're right.", "quantities": [{"quantity": "the wurtzite phase's static permittivity along c", "methods_and_checks": [{"for": ["AlN", "Al0.75Sc0.25N", "Al0.67Sc0.33N", "Al0.83Sc0.17N"], "about": "DFT, for one domain at 0 K, from structures that the learned potential PET-MAD proposed. Each functional has its own relaxations. Against measurements, the static permittivity of stress-free cells in r²SCAN+rVV10 had errors of −35 to +15% (9 values) in AlN and its alloys."}, {"for": ["GaN", "Ga0.75Sc0.25N"], "about": "DFT, for one domain at 0 K, from structures that the learned potential PET-MAD proposed. Each functional has its own relaxations. Against measurements, the static permittivity of stress-free cells in r²SCAN+rVV10 had errors of +0 to +1% (2 values) in GaN."}], "members": [{"member": "AlN", "r²SCAN+rVV10": 10.32, "r²SCAN": 10.34, "PBEsol": 11.02, "LDA": 10.77, "HSE06": 10.21}, {"member": "GaN", "r²SCAN+rVV10": 11.45, "r²SCAN": 11.55, "PBEsol": 12.16, "LDA": 11.67, "HSE06": 11.12}, {"member": "Al0.75Sc0.25N", "r²SCAN+rVV10": 12.96, "r²SCAN": 13.02, "PBEsol": 13.87, "LDA": 13.61, "HSE06": 12.81}, {"member": "Al0.67Sc0.33N", "r²SCAN+rVV10": 14.35, "r²SCAN": 14.39, "PBEsol": 15.42, "LDA": 15.16, "HSE06": 14.13}, {"member": "Al0.83Sc0.17N", "r²SCAN+rVV10": 11.73, "r²SCAN": 11.78, "PBEsol": 12.56, "LDA": 12.29, "HSE06": 11.61}, {"member": "Ga0.75Sc0.25N", "r²SCAN+rVV10": 13.75, "r²SCAN": 13.83, "PBEsol": 14.57, "LDA": 14.21, "HSE06": 13.29}], "agreement": {"margin": 0.05, "all methods": {"on_each_member's_sign": {"agree": 6, "disagree": 0}, "on_each_pair's_order": {"agree": 15, "disagree": 0}}, "r²SCAN against r²SCAN+rVV10": {"on_each_member's_sign": {"agree": 6, "disagree": 0}, "on_each_pair's_order": {"agree": 15, "disagree": 0}, "mean_difference": 0.0583, "mean_absolute_difference_as_percent_of_the_mean_size": 0.5, "mean_absolute_difference_in_changes_between_members_as_percent_of_their_mean_size": 1.9}, "PBEsol against r²SCAN+rVV10": {"on_each_member's_sign": {"agree": 6, "disagree": 0}, "on_each_pair's_order": {"agree": 15, "disagree": 0}, "mean_difference": 0.84, "mean_absolute_difference_as_percent_of_the_mean_size": 6.8, "mean_absolute_difference_in_changes_between_members_as_percent_of_their_mean_size": 8.7}, "LDA against r²SCAN+rVV10": {"on_each_member's_sign": {"agree": 6, "disagree": 0}, "on_each_pair's_order": {"agree": 15, "disagree": 0}, "mean_difference": 0.525, "mean_absolute_difference_as_percent_of_the_mean_size": 4.2, "mean_absolute_difference_in_changes_between_members_as_percent_of_their_mean_size": 12.9}, "HSE06 against r²SCAN+rVV10": {"on_each_member's_sign": {"agree": 6, "disagree": 0}, "on_each_pair's_order": {"agree": 15, "disagree": 0}, "mean_difference": -0.232, "mean_absolute_difference_as_percent_of_the_mean_size": 1.9, "mean_absolute_difference_in_changes_between_members_as_percent_of_their_mean_size": 8.7}}}, {"quantity": "the wurtzite phase's e33, in C/m²", "methods_and_checks": [{"for": ["AlN", "Al0.75Sc0.25N", "Al0.67Sc0.33N", "Al0.83Sc0.17N"], "about": "DFT, for one domain at 0 K, from structures that the learned potential PET-MAD proposed. Each functional has its own relaxations. Against measurements, the constants e of stress-free cells in r²SCAN+rVV10 had errors of −13 to +24% (14 values) in AlN and its alloys."}, {"for": ["GaN", "Ga0.75Sc0.25N"], "about": "DFT, for one domain at 0 K, from structures that the learned potential PET-MAD proposed. Each functional has its own relaxations. This quantity wasn't checked against measurements in GaN."}], "members": [{"member": "AlN", "r²SCAN+rVV10": 1.55, "r²SCAN": 1.5, "PBEsol": 1.64, "LDA": 1.71, "HSE06": 1.56}, {"member": "GaN", "r²SCAN+rVV10": 0.85, "r²SCAN": 0.78, "PBEsol": 0.83, "LDA": 0.89, "HSE06": 0.83}, {"member": "Al0.75Sc0.25N", "r²SCAN+rVV10": 2.05, "r²SCAN": 1.98, "PBEsol": 2.19, "LDA": 2.3, "HSE06": 2.07}, {"member": "Al0.67Sc0.33N", "r²SCAN+rVV10": 2.47, "r²SCAN": 2.38, "PBEsol": 2.64, "LDA": 2.76, "HSE06": 2.47}, {"member": "Al0.83Sc0.17N", "r²SCAN+rVV10": 1.81, "r²SCAN": 1.74, "PBEsol": 1.92, "LDA": 2.01, "HSE06": 1.82}, {"member": "Ga0.75Sc0.25N", "r²SCAN+rVV10": 1.64, "r²SCAN": 1.55, "PBEsol": 1.65, "LDA": 1.76, "HSE06": 1.58}], "agreement": {"margin": 0.015, "all methods": {"on_each_member's_sign": {"agree": 6, "disagree": 0}, "on_each_pair's_order": {"agree": 14, "disagree": 0, "too_close_to_tell": 1}}, "r²SCAN against r²SCAN+rVV10": {"on_each_member's_sign": {"agree": 6, "disagree": 0}, "on_each_pair's_order": {"agree": 15, "disagree": 0}, "mean_difference": -0.0733, "mean_absolute_difference_as_percent_of_the_mean_size": 4.2, "mean_absolute_difference_in_changes_between_members_as_percent_of_their_mean_size": 2.7}, "PBEsol against r²SCAN+rVV10": {"on_each_member's_sign": {"agree": 6, "disagree": 0}, "on_each_pair's_order": {"agree": 14, "disagree": 0, "too_close_to_tell": 1}, "mean_difference": 0.0833, "mean_absolute_difference_as_percent_of_the_mean_size": 5.2, "mean_absolute_difference_in_changes_between_members_as_percent_of_their_mean_size": 13.9}, "LDA against r²SCAN+rVV10": {"on_each_member's_sign": {"agree": 6, "disagree": 0}, "on_each_pair's_order": {"agree": 15, "disagree": 0}, "mean_difference": 0.177, "mean_absolute_difference_as_percent_of_the_mean_size": 10.2, "mean_absolute_difference_in_changes_between_members_as_percent_of_their_mean_size": 17.2}, "HSE06 against r²SCAN+rVV10": {"on_each_member's_sign": {"agree": 6, "disagree": 0}, "on_each_pair's_order": {"agree": 15, "disagree": 0}, "mean_difference": -0.00667, "mean_absolute_difference_as_percent_of_the_mean_size": 1.2, "mean_absolute_difference_in_changes_between_members_as_percent_of_their_mean_size": 5.1}}}, {"quantity": "the wurtzite phase's d33 with its plane clamped, in pm/V", "methods_and_checks": [{"for": ["AlN", "Al0.75Sc0.25N", "Al0.67Sc0.33N", "Al0.83Sc0.17N"], "about": "DFT, for one domain at 0 K, from structures that the learned potential PET-MAD proposed. Each functional has its own relaxations. Against measurements, the constants d of stress-free cells in r²SCAN+rVV10 had errors of −22 to +28% (9 values) in AlN and its alloys."}, {"for": ["GaN", "Ga0.75Sc0.25N"], "about": "DFT, for one domain at 0 K, from structures that the learned potential PET-MAD proposed. Each functional has its own relaxations. This quantity wasn't checked against measurements in GaN."}], "members": [{"member": "AlN", "r²SCAN+rVV10": 4.33, "r²SCAN": 4.19, "PBEsol": 4.95, "LDA": 4.95, "HSE06": 4.38}, {"member": "GaN", "r²SCAN+rVV10": 2.3, "r²SCAN": 2.15, "PBEsol": 2.39, "LDA": 2.41, "HSE06": 2.26}, {"member": "Al0.75Sc0.25N", "r²SCAN+rVV10": 8.14, "r²SCAN": 7.84, "PBEsol": 9.63, "LDA": 9.75, "HSE06": 8.33}, {"member": "Al0.67Sc0.33N", "r²SCAN+rVV10": 11.99, "r²SCAN": 11.39, "PBEsol": 14.33, "LDA": 14.61, "HSE06": 12.07}, {"member": "Al0.83Sc0.17N", "r²SCAN+rVV10": 6.41, "r²SCAN": 6.15, "PBEsol": 7.48, "LDA": 7.59, "HSE06": 6.54}, {"member": "Ga0.75Sc0.25N", "r²SCAN+rVV10": 6.57, "r²SCAN": 6.23, "PBEsol": 7.04, "LDA": 7.12, "HSE06": 6.29}], "agreement": {"margin": 0.05, "all methods": {"on_each_member's_sign": {"agree": 6, "disagree": 0}, "on_each_pair's_order": {"agree": 14, "disagree": 1}}, "r²SCAN against r²SCAN+rVV10": {"on_each_member's_sign": {"agree": 6, "disagree": 0}, "on_each_pair's_order": {"agree": 15, "disagree": 0}, "mean_difference": -0.298, "mean_absolute_difference_as_percent_of_the_mean_size": 4.5, "mean_absolute_difference_in_changes_between_members_as_percent_of_their_mean_size": 4.8}, "PBEsol against r²SCAN+rVV10": {"on_each_member's_sign": {"agree": 6, "disagree": 0}, "on_each_pair's_order": {"agree": 14, "disagree": 1}, "mean_difference": 1.01, "mean_absolute_difference_as_percent_of_the_mean_size": 15.3, "mean_absolute_difference_in_changes_between_members_as_percent_of_their_mean_size": 24.6}, "LDA against r²SCAN+rVV10": {"on_each_member's_sign": {"agree": 6, "disagree": 0}, "on_each_pair's_order": {"agree": 14, "disagree": 1}, "mean_difference": 1.11, "mean_absolute_difference_as_percent_of_the_mean_size": 16.8, "mean_absolute_difference_in_changes_between_members_as_percent_of_their_mean_size": 27.1}, "HSE06 against r²SCAN+rVV10": {"on_each_member's_sign": {"agree": 6, "disagree": 0}, "on_each_pair's_order": {"agree": 14, "disagree": 1}, "mean_difference": 0.0217, "mean_absolute_difference_as_percent_of_the_mean_size": 1.9, "mean_absolute_difference_in_changes_between_members_as_percent_of_their_mean_size": 4.8}}}, {"quantity": "the wurtzite phase's thickness coupling kt², in %", "methods_and_checks": [{"for": ["AlN", "Al0.75Sc0.25N", "Al0.67Sc0.33N", "Al0.83Sc0.17N"], "about": "DFT, for one domain at 0 K, from structures that the learned potential PET-MAD proposed. Each functional has its own relaxations. Against measurements, the coupling of stress-free cells in r²SCAN+rVV10 had errors of −4 to +94% (7 values) in AlN and its alloys."}, {"for": ["GaN", "Ga0.75Sc0.25N"], "about": "DFT, for one domain at 0 K, from structures that the learned potential PET-MAD proposed. Each functional has its own relaxations. This quantity wasn't checked against measurements in GaN."}], "members": [{"member": "AlN", "r²SCAN+rVV10": 6.9, "r²SCAN": 6.4, "PBEsol": 7.7, "LDA": 8.1, "HSE06": 7.0}, {"member": "GaN", "r²SCAN+rVV10": 1.9, "r²SCAN": 1.6, "PBEsol": 1.8, "LDA": 2.0, "HSE06": 1.9}, {"member": "Al0.75Sc0.25N", "r²SCAN+rVV10": 12.7, "r²SCAN": 11.9, "PBEsol": 14.7, "LDA": 15.7, "HSE06": 13.2}, {"member": "Al0.67Sc0.33N", "r²SCAN+rVV10": 18.9, "r²SCAN": 17.5, "PBEsol": 21.7, "LDA": 23.1, "HSE06": 19.3}, {"member": "Al0.83Sc0.17N", "r²SCAN+rVV10": 10.0, "r²SCAN": 9.3, "PBEsol": 11.4, "LDA": 12.3, "HSE06": 10.4}, {"member": "Ga0.75Sc0.25N", "r²SCAN+rVV10": 8.1, "r²SCAN": 7.3, "PBEsol": 8.2, "LDA": 9.0, "HSE06": 7.8}], "agreement": {"margin": 0.15, "all methods": {"on_each_member's_sign": {"agree": 6, "disagree": 0}, "on_each_pair's_order": {"agree": 15, "disagree": 0}}, "r²SCAN against r²SCAN+rVV10": {"on_each_member's_sign": {"agree": 6, "disagree": 0}, "on_each_pair's_order": {"agree": 15, "disagree": 0}, "mean_difference": -0.75, "mean_absolute_difference_as_percent_of_the_mean_size": 7.7, "mean_absolute_difference_in_changes_between_members_as_percent_of_their_mean_size": 6.2}, "PBEsol against r²SCAN+rVV10": {"on_each_member's_sign": {"agree": 6, "disagree": 0}, "on_each_pair's_order": {"agree": 15, "disagree": 0}, "mean_difference": 1.17, "mean_absolute_difference_as_percent_of_the_mean_size": 12.3, "mean_absolute_difference_in_changes_between_members_as_percent_of_their_mean_size": 19.9}, "LDA against r²SCAN+rVV10": {"on_each_member's_sign": {"agree": 6, "disagree": 0}, "on_each_pair's_order": {"agree": 15, "disagree": 0}, "mean_difference": 1.95, "mean_absolute_difference_as_percent_of_the_mean_size": 20.0, "mean_absolute_difference_in_changes_between_members_as_percent_of_their_mean_size": 26.7}, "HSE06 against r²SCAN+rVV10": {"on_each_member's_sign": {"agree": 6, "disagree": 0}, "on_each_pair's_order": {"agree": 15, "disagree": 0}, "mean_difference": 0.183, "mean_absolute_difference_as_percent_of_the_mean_size": 2.9, "mean_absolute_difference_in_changes_between_members_as_percent_of_their_mean_size": 5.3}}}, {"quantity": "the wurtzite phase's C33, in GPa", "methods_and_checks": [{"for": ["AlN", "Al0.75Sc0.25N", "Al0.67Sc0.33N", "Al0.83Sc0.17N"], "about": "DFT, for one domain at 0 K, from structures that the learned potential PET-MAD proposed. Each functional has its own relaxations. Against measurements, the stiffness of stress-free cells in r²SCAN+rVV10 had errors of −16 to +14% (19 values) in AlN and its alloys."}, {"for": ["GaN", "Ga0.75Sc0.25N"], "about": "DFT, for one domain at 0 K, from structures that the learned potential PET-MAD proposed. Each functional has its own relaxations. Against measurements, the stiffness of stress-free cells in r²SCAN+rVV10 had errors of −2 to +5% (5 values) in GaN."}], "members": [{"member": "AlN", "r²SCAN+rVV10": 359.0, "r²SCAN": 358.0, "PBEsol": 330.0, "LDA": 346.0, "HSE06": 356.0}, {"member": "GaN", "r²SCAN+rVV10": 368.0, "r²SCAN": 363.0, "PBEsol": 346.0, "LDA": 371.0, "HSE06": 366.0}, {"member": "Al0.75Sc0.25N", "r²SCAN+rVV10": 252.0, "r²SCAN": 253.0, "PBEsol": 228.0, "LDA": 236.0, "HSE06": 249.0}, {"member": "Al0.67Sc0.33N", "r²SCAN+rVV10": 206.0, "r²SCAN": 209.0, "PBEsol": 184.0, "LDA": 189.0, "HSE06": 205.0}, {"member": "Al0.83Sc0.17N", "r²SCAN+rVV10": 282.0, "r²SCAN": 283.0, "PBEsol": 256.0, "LDA": 266.0, "HSE06": 279.0}, {"member": "Ga0.75Sc0.25N", "r²SCAN+rVV10": 250.0, "r²SCAN": 249.0, "PBEsol": 234.0, "LDA": 247.0, "HSE06": 252.0}], "agreement": {"margin": 1.5, "all methods": {"on_each_member's_sign": {"agree": 6, "disagree": 0}, "on_each_pair's_order": {"agree": 14, "disagree": 1}}, "r²SCAN against r²SCAN+rVV10": {"on_each_member's_sign": {"agree": 6, "disagree": 0}, "on_each_pair's_order": {"agree": 15, "disagree": 0}, "mean_difference": -0.333, "mean_absolute_difference_as_percent_of_the_mean_size": 0.7, "mean_absolute_difference_in_changes_between_members_as_percent_of_their_mean_size": 4.1}, "PBEsol against r²SCAN+rVV10": {"on_each_member's_sign": {"agree": 6, "disagree": 0}, "on_each_pair's_order": {"agree": 14, "disagree": 1}, "mean_difference": -23.2, "mean_absolute_difference_as_percent_of_the_mean_size": 8.1, "mean_absolute_difference_in_changes_between_members_as_percent_of_their_mean_size": 6.8}, "LDA against r²SCAN+rVV10": {"on_each_member's_sign": {"agree": 6, "disagree": 0}, "on_each_pair's_order": {"agree": 14, "disagree": 1}, "mean_difference": -10.3, "mean_absolute_difference_as_percent_of_the_mean_size": 4.0, "mean_absolute_difference_in_changes_between_members_as_percent_of_their_mean_size": 12.2}, "HSE06 against r²SCAN+rVV10": {"on_each_member's_sign": {"agree": 6, "disagree": 0}, "on_each_pair's_order": {"agree": 14, "disagree": 1}, "mean_difference": -1.67, "mean_absolute_difference_as_percent_of_the_mean_size": 0.8, "mean_absolute_difference_in_changes_between_members_as_percent_of_their_mean_size": 2.7}}}]}